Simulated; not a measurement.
{"formula": "BaRh3Cu2", "space_group": "P6/mmm", "property": "Bader charges", "method": {"name": "r²SCAN, with Bader's analysis of the density", "program": "our DFT code", "known_error": "In our tests on over 100 crystals, our DFT code's and VASP's mean charges of an element differed by 0.01 e in the median, and by about 0.3 e at most, in perchlorates, where our DFT code's match a calculation with all the electrons."}, "notes": ["A Bader charge is not an oxidation state: in a salt it's usually smaller, and in an alloy it also counts how the atoms share the space.", "Our own script averages the atoms' charges, and gives any maximum of the density on a bond between two like atoms of a non-metal or metalloid to those atoms.", "Electrons between the atoms, as in an electride, count as an atom's unless the density has a maximum there.", "The remaining notes are on the crystal's structure and ground state.", "r²SCAN can give a metal moments that are too large, or that the real one lacks, and can choose the wrong order."], "caution": "The crystal's structure or ground state is in some doubt; see the notes after the results.", "values": {"mean_charges_e": {"Ba": 1.23, "Rh": -0.42, "Cu": 0.01}, "mean_basin_volumes_Å3": {"Ba": 22.3, "Rh": 18.7, "Cu": 12.9}}, "structure": {"cell": {"a": 5.422, "c": 4.088}, "sites": [["Ba", "1a", 0, 0, 0], ["Rh", "3g", 0.5, 0, 0.5], ["Cu", "2c", "1/3", "2/3", 0]], "relaxed_in": "r²SCAN", "starting_structure": "a calculated one from the Alexandria database"}, "ground_state": {"method": "r²SCAN", "program": "our DFT code", "energy_above_hull_meV_per_atom": 46, "magnetic_order": "antiferromagnetic"}, "notes_on_the_results": {"notes": ["The remaining notes are on the crystal's structure and ground state.", "The ground state leaves out spin–orbit coupling, which is strong on Rh, and can change or remove the moments, and with them the order and any gap."]}, "run_times": {"this_property": ["Our DFT code, r²SCAN single point with Bader charges (12 atoms, 486 k-points, spin-polarised): 20 s on 16 vCPUs (AMD EPYC)."]}}